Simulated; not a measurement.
{"formula": "NaCr2PaO8", "space_group": "I-4m2", "property": "effective masses", "method": {"name": "r²SCAN without spin–orbit coupling or phonons, as the bare bands' conductivity masses, averaged over each edge's carriers at 300 K", "program": "The DFT code and BoltzTraP2 26.3.1"}, "notes": ["A carrier's mass is the harmonic mean over directions.", "The distance to the next band is the least at one k-point, among the states within 0.1 eV of the edge.", "The moments are held in their order, which a real crystal may have lost at 300 K. Another order, even of nearly the same energy, can halve or double a heavy mass.", "Values are capped at 50 mₑ. A heavier mass is only rough, and the interpolation's noise can make it far too light.", "In reality an actinide's 5f bands are much changed by spin–orbit coupling and by correlation, which are left out, so the figures for any edge that is made of them are only a rough guide.", "The remaining notes are on the crystal's structure and ground state.", "Few compounds of Pa have been made, so a missing competing phase is likelier than usual.", "r²SCAN can choose the wrong magnetic order, or give one to a crystal that really has none."], "caution": "Some of these results are doubtful; see the notes after them.", "values": {"electron_mass_mₑ": 3.2, "electron_masses_by_direction_mₑ": {"in the ab plane": "over 50", "along c": 1.1}, "electron_density_of_states_mass_mₑ": 17, "effective_density_of_conduction_states_at_300_K_per_cm3": 1.7e+21, "distance_to_the_next_conduction_band_of_its_spin_eV": 0.0, "hole_mass_mₑ": 16, "hole_masses_by_direction_mₑ": {"in the ab plane": 12, "along c": 46}, "hole_density_of_states_mass_mₑ": 13, "effective_density_of_valence_states_at_300_K_per_cm3": 1.2e+21, "distance_to_the_next_valence_band_of_its_spin_eV": 0.0}, "structure": {"cell": {"a": 7.011, "c": 6.388}, "sites": [["Na", "2a", 0, 0, 0], ["Cr", "2b", 0, 0, 0.5], ["Cr", "2c", 0, 0.5, 0.25], ["Pa", "2d", 0, 0.5, 0.75], ["O", "8i", 0.2033, 0, 0.3394], ["O", "8i", 0.3192, 0, 0.9124]], "relaxed_in": "r²SCAN", "starting_structure": "a calculated one from the Alexandria database"}, "ground_state": {"method": "r²SCAN", "program": "dft", "energy_above_hull_meV_per_atom": 76, "magnetic_order": "antiferromagnetic"}, "notes_on_the_results": {"notes": ["Electrons: 1600 mₑ in the ab plane and 1.07 along c, with a harmonic mean of 3.21. Their density-of-states mass, with all bands and valleys, is 16.6 mₑ. Two bands of one spin meet at the edge, to within 5 meV.", "The gap of these bands, 0.78 eV, is well under HSE06's, 2.42, but HSE06 can overstate the gaps of such compounds, so either may be the nearer.", "The magnetic cell is twice as large as the crystal's primitive cell. That folds the bands, so the next band can be the same one, brought from another wavevector.", "The remaining notes are on the crystal's structure and ground state.", "Without a U, the gap in r²SCAN of a compound with moments on an open d shell can be several times too narrow."], "on_the_method": {"known_error": "We have no test on magnets or on bands as narrow as its electrons' and holes', whose masses depend strongly on the functional, and whose real carriers often hop as small polarons."}}, "run_times": {"this_property": ["r²SCAN single point with band energies, 6 runs (24 atoms, 128 k-points, spin-polarised): from 25 s (bands at 1 k-point) to 3.2 min (bands at 320 k-points) on 16 vCPUs (Intel Xeon), summing to 9.9 min.", "BoltzTraP2, band interpolation and Boltzmann transport (24 atoms, 12 bands, 395 irreducible k-points): 6 s on 4 vCPUs (Intel Xeon).", "Together these used 2.6 vCPU-hours."]}}